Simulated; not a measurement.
{"formula": "Na5AmO6", "space_group": "C2/m", "property": "band gap", "method": {"name": "HSE06, without phonons or spin–orbit coupling, but for the values that name the coupling", "program": "dft", "known_error": "In our three tests on gaps that end in an empty f level, HSE06 without spin–orbit coupling lay 0 to 1.1 eV above the measured optical gap."}, "notes": ["HSE06's band edges were sought on its k-mesh, at points where the ground state's bands lie at or near their edges, and where its own levels pointed to a narrower gap. So a place that symmetry doesn't fix is usually taken from those bands, and is only rough.", "The change that spin–orbit coupling makes to the gap is from HSE06 made self-consistent with it.", "Coordinates of k are in the reciprocal axes of the conventional cell.", "The remaining notes are on the crystal's structure and ground state.", "Nearly all the compounds of Am from which the hull is built are copies of like elements' compounds, so a missing competing phase is likelier than usual.", "In our tests against measurement, r²SCAN bound trivalent americium too weakly, by about 0.8 eV for each Am atom, and tetravalent by 0.4. So it can make americium divalent where it really isn't."], "structure": {"cell": {"a": 5.751, "b": 9.891, "c": 5.678, "beta": 110.51}, "sites": [["Na", "2a", 0, 0, 0], ["Na", "4g", 0, 0.326, 0], ["Na", "4h", 0, 0.1671, 0.5], ["Am", "2d", 0, 0.5, 0.5], ["O", "4i", 0.2913, 0, 0.709], ["O", "8j", 0.2171, 0.3563, 0.7228]], "relaxed_in": "r²SCAN", "starting_structure": "a guess, made by putting other elements into another crystal's structure, with its cell estimated from like compounds, by learned potentials and a fit to DFT's volumes"}, "values": {"band_gap_eV": 3.73, "gap_type": "indirect", "valence_top_at": "near k = (0, 0.4, 0)", "conduction_bottom_at": "zone-boundary point k = (0, 0, 0.5)", "least_direct_gap_eV": 3.76, "least_direct_gap_at": "zone-boundary point k = (0, 0, 0.5)", "band_gap_with_spin_orbit_eV": 3.16, "least_direct_gap_with_spin_orbit_eV": 3.21}, "ground_state": {"method": "r²SCAN", "program": "dft", "energy_above_hull_meV_per_atom": 3, "band_gap_eV": 1.47, "band_gap_with_spin_orbit_eV": 1.43, "magnetic_order": "none"}, "run_times": {"this_property": ["HSE06 single point with band energies, 2 runs (12 atoms): 22 s (3×3×3 k-mesh, bands at 2 k-points) and 56 s (5×5×5 k-mesh, bands at 5 k-points) on 16 vCPUs.", "HSE06+SOC single point with band energies (12 atoms, 3×3×3 k-mesh, bands at 2 k-points): 74 s on 16 vCPUs (AMD EPYC).", "Together these used 41 vCPU-minutes."]}}